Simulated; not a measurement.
{"formula": "NbCo2Zn", "space_group": "Fm-3m", "property": "magnetic moments under pressure", "method": {"name": "r²SCAN, from cells of slightly less and more volume with the shape and atoms relaxed, at 0 K", "program": "dft", "known_error": "In our tests of r²SCAN on three strongly magnetic metals, the net moment's fall with pressure was within 12% of the measured one in two of them, but three times too small in YFe₂, and in 29 crystals whose d ln m/d ln V was 1 or more, another meta-GGA found no magnetic order in half, and typically differed by a factor of two in the rest."}, "notes": ["The remaining notes are on the crystal's structure and ground state.", "r²SCAN can give a metal moments that are too large, or that the real one lacks, and can choose the wrong order."], "caution": "The crystal's structure or ground state is in some doubt; see the notes after the results.", "values": {"log_moment_slope_with_log_volume": 1.7, "hydrostatic_bulk_modulus_GPa": 178}, "structure": {"cell": {"a": 5.924}, "sites": [["Nb", "4a", 0, 0, 0], ["Co", "8c", 0.25, 0.25, 0.25], ["Zn", "4b", 0.5, 0.5, 0.5]], "relaxed_in": "r²SCAN", "starting_structure": "a calculated one from the Open Quantum Materials Database"}, "ground_state": {"method": "r²SCAN", "program": "dft", "energy_above_hull_meV_per_atom": 0, "magnetic_order": "antiferromagnetic"}, "notes_on_the_results": {"notes": ["With 2% less and more volume (steps of 0.02 in ln V), and the shape and atoms relaxed, in the same magnetic order, the pressure changes by +3.72 and −3.39 GPa, which is a bulk modulus of 178 GPa.", "The integral of the spin density's size, which is 0.78 μB per atom, changes by −3.44% when squeezed and by +3.35% when stretched, so d ln m/d ln V is 1.70.", "The remaining notes are on the crystal's structure and ground state.", "In its magnetic order, a distortion strains the crystal by up to 2.6%, which is averaged out in the structure that is given."]}, "run_times": {"this_property": ["r²SCAN relaxation in a fixed cell, 5 runs (8 atoms, 864 k-points, spin-polarised, 1 step): 12 to 15 s each on 16 vCPUs (AMD EPYC), summing to 68 s."]}}